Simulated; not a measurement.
{"formula": "Ba(OH)Br·2H2O", "space_group": "P4/nmm", "property": "Bader charges", "method": {"name": "r²SCAN+rVV10, with Bader's analysis of the density", "program": "our DFT code", "known_error": "In our tests on over 100 crystals, our DFT code's and VASP's mean charges of an element differed by 0.01 e in the median, and by about 0.3 e at most, in perchlorates, where our DFT code's match a calculation with all the electrons."}, "notes": ["Sites are numbered by element in the order of the structure's list, and are given only where an element's atoms differ by 0.05 e or more.", "A Bader charge is not an oxidation state: in a salt it's usually smaller, and in an alloy it also counts how the atoms share the space.", "Our own script averages the atoms' charges, and gives any maximum of the density on a bond between two like atoms of a non-metal or metalloid to those atoms.", "The remaining notes are on the crystal's structure and ground state.", "The gap in r²SCAN+rVV10 is typically 20 to 30% too narrow, by our tests."], "values": {"mean_charges_e": {"Ba": 1.62, "O": -1.31, "H": 0.62, "Br": -0.78}, "charges_of_unlike_sites_e": {"O1": -1.26, "O2": -1.34, "H1": 0.54, "H2": 0.64}, "mean_basin_volumes_Å3": {"Ba": 25.2, "O": 16.2, "H": 1.8, "Br": 37.2}}, "structure": {"origin_choice": 2, "cell": {"a": 4.551, "c": 11.561}, "sites": [["Ba", "2c", 0.25, 0.25, 0.1933], ["O", "2c", 0.25, 0.25, 0.5614], ["O", "4f", 0.75, 0.25, 0.331], ["H", "2c", 0.25, 0.25, 0.4783], ["H", "8i", 0.25, 0.5707, 0.6178], ["Br", "2c", 0.25, 0.25, 0.9015]], "relaxed_in": "r²SCAN+rVV10", "starting_structure": "a measured one, of the deuterated compound, from the Crystallography Open Database"}, "ground_state": {"method": "r²SCAN+rVV10", "program": "our DFT code", "energy_above_hull_meV_per_atom": 0, "magnetic_order": "none"}, "run_times": {"this_property": ["Our DFT code, r²SCAN+rVV10 single point with Bader charges (20 atoms, 192 k-points): 18 s on 4 vCPUs (AMD EPYC)."]}}